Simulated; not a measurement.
{"formula": "Sn2OF2", "space_group": "P2_1/m", "property": "refractive index and optical absorption", "method": {"name": "r²SCAN+rVV10 by independent particles, moved to HSE06's gap, without excitons, local fields, phonons or spin–orbit coupling", "program": "dft", "known_error": "In our tests on 54 crystals with direct gaps over 1.2 eV, it missed the refractive index measured below the gap by 3% on average, while Abbe numbers were about a quarter too high, and absorption near the edge was often only half the measured."}, "notes": ["Local fields would lower the index and the absorption most for light polarised perpendicular to its chains.", "The onsets share the error of HSE06's gap. In our tests on 31 oxides and halides of Zn, Cd, Ga, In, Ge, Sn or Sb, HSE06's gap was nearly always narrower than the measured one, by 0.55 eV on average.", "Coordinates of k are in the reciprocal axes of the conventional cell.", "The remaining notes are on the crystal's structure and ground state.", "The gap in r²SCAN+rVV10 is typically 20 to 30% too narrow, by our tests."], "caution": "Some of these results are doubtful; see the notes after them.", "values": {"refractive_index_at_long_wavelengths": 2.16, "electronic_permittivity": 4.67, "refractive_index_at_589_nm": 2.29, "refractive_index_at_589_nm_by_polarisation": {"at 8° from a": 2.16, "nearly perpendicular to the ab plane": 2.3, "along b": 2.39}, "birefringence_at_long_wavelengths": 0.169, "birefringence_at_589_nm": 0.23, "abbe_number": null, "onset_of_direct_absorption_at_1_per_μm_eV": 3.52, "onset_above_band_gap_eV": 1.41, "onset_of_direct_absorption_at_10_per_μm_eV": 3.64, "direct_absorption_at_589_nm_per_μm": 0, "efficiency_of_an_ideal_solar_cell_0.5_μm_thick_by_direct_absorption_percent": 0.6}, "structure": {"cell": {"a": 4.896, "b": 4.091, "c": 8.774, "beta": 96.66}, "sites": [["Sn", "2e", 0.1762, 0.25, 0.1731], ["Sn", "2e", 0.2509, 0.25, 0.5917], ["O", "2e", 0.9555, 0.25, 0.3955], ["F", "2e", 0.8081, 0.25, 0.0396], ["F", "2e", 1.0003, 0.25, 0.7775]], "relaxed_in": "r²SCAN+rVV10", "starting_structure": "a calculated one from the Alexandria database"}, "ground_state": {"method": "r²SCAN+rVV10", "program": "dft", "energy_above_hull_meV_per_atom": 65, "magnetic_order": "none"}, "notes_on_the_results": {"notes": ["Every transition is moved up by 0.47 eV, which makes the least direct gap 3.52 eV, as in HSE06. The band gap in HSE06 is 2.11 eV, and without phonons nothing is absorbed between the two.", "The transition across r²SCAN+rVV10's least direct gap, at a point near k = (0, 0.22, 0.34), is allowed: its Kane energy 2|p|²/m is 1.13 eV, as a mean over polarisations.", "Some polarisation reaches 1 per μm at 3.52 eV, and at 3.65 eV all of them do, a spread of 0.13 eV. The first polarisation lies along b and the last perpendicular to the ab plane, 90° apart.", "Up to 11 eV, the mean ε₂, smoothed by 0.1 eV, has peaks of 6.8 at 4.1 eV, 6.9 at 5.0 eV and 4.1 at 7.1 eV.", "The mean index rises by 0.1114 from 656 to 486 nm, for an Abbe number of 11.6, which doesn't count, since with phonons the crystal would absorb some of that light across its indirect gap.", "Sunlight (AM1.5G) offers 12.3 mA/cm² above the band gap of 2.11 eV, of which a film 500 nm thick on a mirror, with no reflection at its front, absorbs 0.4 by direct transitions. With only the radiative loss of a perfect absorber with that gap, a film's efficiency would be 0.6%. With so indirect a gap a real film also absorbs with a phonon's help, as silicon does, and could be far more efficient.", "The remaining notes are on the crystal's structure and ground state.", "Another structure of this formula, a measured one (COD 2106752) in space group C2/m, lies 50 meV per atom below the crystal."]}, "run_times": {"this_property": ["HSE06 single point with band energies (10 atoms, 64 k-points, bands at 1 k-point): 21 s on 16 vCPUs (Intel Xeon).", "r²SCAN+rVV10 single point with independent-particle optics (10 atoms, 96 k-points, 84 bands, k·p interpolation between the k-points): 47 s on 4 vCPUs (Intel Xeon).", "r²SCAN+rVV10 single point with independent-particle optics (10 atoms, 96 k-points, 1 k-point for the optics, 18 empty bands): 18 s on 4 vCPUs (AMD EPYC).", "Together these used 9.9 vCPU-minutes."]}}